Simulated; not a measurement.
{"series": "Ni adatoms on faces of Cu", "what_changes": "the face", "about": "These values are gathered from the members' own records, and the series may have further members that aren't given here. A pair of members is compared in the methods that have both. The methods disagree on it if two put it in opposite orders, each by more than any stated margin, and it's otherwise too close to tell if one is within that margin. Signs are counted likewise. A percentage is null where the mean size is within the margin. Agreement between methods doesn't show that they're right.", "quantities": [{"quantity": "barrier for hopping, in the easiest direction, in eV", "methods_and_checks": ["Plane-wave PAW in the DFT code. Sites and paths were searched on a learned potential that was corrected to each member's first method, and were converged in every semilocal one, while any hybrid's values are single points. A barrier for hopping is the highest saddle on the lowest route that was found from the adatom's lowest site to a copy of it, less that site's energy. On flat faces, mostly of metals, r²SCAN+rVV10's barriers have a median error of 26% against 87 measurements, which misses our mark of 20%."], "members": [{"member": "Cu(100)", "r²SCAN+rVV10": 0.678, "PBEsol": 0.863, "RPBE": 0.749}, {"member": "Cu(110)", "r²SCAN+rVV10": 0.325, "PBEsol": 0.375, "RPBE": 0.315}, {"member": "Cu(111)", "r²SCAN+rVV10": 0.054, "PBEsol": 0.05, "RPBE": 0.042}], "agreement": {"margin": 0.02, "all methods": {"on_each_member's_sign": {"agree": 3, "disagree": 0}, "on_each_pair's_order": {"agree": 3, "disagree": 0}}, "PBEsol against r²SCAN+rVV10": {"on_each_member's_sign": {"agree": 3, "disagree": 0}, "on_each_pair's_order": {"agree": 3, "disagree": 0}, "mean_difference": 0.077, "mean_absolute_difference_as_percent_of_the_mean_size": 22.6, "mean_absolute_difference_in_changes_between_members_as_percent_of_their_mean_size": 30.3}, "RPBE against r²SCAN+rVV10": {"on_each_member's_sign": {"agree": 3, "disagree": 0}, "on_each_pair's_order": {"agree": 3, "disagree": 0}, "mean_difference": 0.0163, "mean_absolute_difference_as_percent_of_the_mean_size": 8.8, "mean_absolute_difference_in_changes_between_members_as_percent_of_their_mean_size": 13.3}}}, {"quantity": "barrier for exchange with a surface atom, in eV", "methods_and_checks": ["Plane-wave PAW in the DFT code. Sites and paths were searched on a learned potential that was corrected to each member's first method, and were converged in every semilocal one, while any hybrid's values are single points. In an exchange the adatom takes a surface atom's place, and that atom becomes the adatom. On flat faces, mostly of metals, r²SCAN+rVV10's barriers have a median error of 26% against 87 measurements, which misses our mark of 20%."], "members": [{"member": "Cu(100)", "r²SCAN+rVV10": 0.823, "PBEsol": 0.785, "RPBE": 0.67}, {"member": "Cu(110)", "r²SCAN+rVV10": 0.344, "PBEsol": 0.361, "RPBE": 0.293}], "agreement": {"margin": 0.02, "all methods": {"on_each_member's_sign": {"agree": 2, "disagree": 0}, "on_each_pair's_order": {"agree": 1, "disagree": 0}}, "PBEsol against r²SCAN+rVV10": {"on_each_member's_sign": {"agree": 2, "disagree": 0}, "on_each_pair's_order": {"agree": 1, "disagree": 0}, "mean_difference": -0.0105, "mean_absolute_difference_as_percent_of_the_mean_size": 4.7, "mean_absolute_difference_in_changes_between_members_as_percent_of_their_mean_size": 11.5}, "RPBE against r²SCAN+rVV10": {"on_each_member's_sign": {"agree": 2, "disagree": 0}, "on_each_pair's_order": {"agree": 1, "disagree": 0}, "mean_difference": -0.102, "mean_absolute_difference_as_percent_of_the_mean_size": 17.5, "mean_absolute_difference_in_changes_between_members_as_percent_of_their_mean_size": 21.3}}}, {"quantity": "adsorption energy, in eV", "methods_and_checks": ["Plane-wave PAW in the DFT code. Sites and paths were searched on a learned potential that was corrected to each member's first method, and were converged in every semilocal one, while any hybrid's values are single points. An adsorption energy is from the clean slab and the free atom, and is negative where the atom binds. Against 26 measured adsorption energies of metal atoms, nearly all on metals, r²SCAN+rVV10's median error is 26% (0.53 eV; always guessing the measured median gives 15%), and it binds too strongly in 21. That misses our mark of 10%."], "members": [{"member": "Cu(100)", "r²SCAN+rVV10": -3.425, "PBEsol": -4.091, "RPBE": -2.958}, {"member": "Cu(110)", "r²SCAN+rVV10": -3.804, "PBEsol": -4.474, "RPBE": -3.278}, {"member": "Cu(111)", "r²SCAN+rVV10": -3.138, "PBEsol": -3.609, "RPBE": -2.583}], "agreement": {"margin": 0.02, "all methods": {"on_each_member's_sign": {"agree": 3, "disagree": 0}, "on_each_pair's_order": {"agree": 3, "disagree": 0}}, "PBEsol against r²SCAN+rVV10": {"on_each_member's_sign": {"agree": 3, "disagree": 0}, "on_each_pair's_order": {"agree": 3, "disagree": 0}, "mean_difference": -0.602, "mean_absolute_difference_as_percent_of_the_mean_size": 17.4, "mean_absolute_difference_in_changes_between_members_as_percent_of_their_mean_size": 29.9}, "RPBE against r²SCAN+rVV10": {"on_each_member's_sign": {"agree": 3, "disagree": 0}, "on_each_pair's_order": {"agree": 3, "disagree": 0}, "mean_difference": 0.516, "mean_absolute_difference_as_percent_of_the_mean_size": 14.9, "mean_absolute_difference_in_changes_between_members_as_percent_of_their_mean_size": 13.2}}}]}